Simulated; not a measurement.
{"formula": "PbMnVCl6", "space_group": "P-31c", "property": "effective masses", "method": {"name": "r²SCAN+U+rVV10 without spin–orbit coupling or phonons, as the bare bands' conductivity masses, averaged over each edge's carriers at 300 K", "program": "The DFT code and BoltzTraP2 26.3.1"}, "notes": ["A carrier's mass is the harmonic mean over directions.", "The distance to the next band is the least at one k-point, among the states within 0.1 eV of the edge.", "Spin–orbit coupling on its heavy atoms can change the masses markedly.", "The moments are held in their order, which a real crystal may have lost at 300 K. Another order, even of nearly the same energy, can halve or double a heavy mass.", "Values are capped at 50 mₑ. A heavier mass is only rough, and the interpolation's noise can make it far too light.", "These masses can depend strongly on the U, and with the same U two codes differed by a quarter in one of our tests. Real carriers in such a crystal may hop as small polarons, which are left out.", "Coordinates of k are in the reciprocal axes of the conventional cell.", "The remaining notes are on the crystal's structure and ground state.", "In our tests on five chlorides and bromides, the gap in r²SCAN with a U was up to 1.5 eV too narrow.", "With spin–orbit coupling a gap in r²SCAN+U+rVV10 is usually too narrow, so it needn't be nearer the real one than the gap without.", "r²SCAN+U+rVV10 can choose the wrong magnetic order, or give one to a crystal that really has none."], "caution": "Some of these results are doubtful; see the notes after them.", "values": {"electron_mass_mₑ": 1.2, "electron_masses_by_direction_mₑ": {"in the ab plane": 1.4, "along c": 0.93}, "electron_density_of_states_mass_mₑ": 2.0, "effective_density_of_conduction_states_at_300_K_per_cm3": 7.1e+19, "conduction_bottom_at": "H", "distance_to_the_next_conduction_band_of_its_spin_eV": 0.25, "hole_mass_mₑ": 25, "hole_masses_by_direction_mₑ": {"in the ab plane": 17, "along c": "over 50"}, "hole_density_of_states_mass_mₑ": 24, "effective_density_of_valence_states_at_300_K_per_cm3": 2.9e+21, "valence_top_at": "near k = (0.27, 0.27, 0.17)", "distance_to_the_next_valence_band_of_its_spin_eV": 0.0}, "structure": {"cell": {"a": 6.498, "c": 12.306}, "sites": [["Pb", "2b", 0, 0, 0], ["Mn", "2c", "1/3", "2/3", 0.25], ["V", "2d", "2/3", "1/3", 0.25], ["Cl", "12i", 0.0047, 0.3672, 0.6345]], "relaxed_in": "r²SCAN+U+rVV10 (U = 1.7 eV on Mn and 1 eV on V)", "starting_structure": "a calculated one from the Alexandria database"}, "ground_state": {"method": "r²SCAN+U+rVV10", "program": "dft", "energy_above_hull_meV_per_atom": 26, "magnetic_order": "antiferromagnetic"}, "notes_on_the_results": {"notes": ["Holes, whose edge lies at a point near k = (0.27, 0.27, 0.17): 17.1 mₑ in the ab plane and 290 along c, with a harmonic mean of 24.9. Their density-of-states mass, with all bands and valleys, is 23.9 mₑ. At the edge's own wavevector, the next band of its spin lies 0.06 eV lower. Among the states within 0.1 eV of the edge, that vertical distance falls to zero."], "on_the_method": {"known_error": "We have no test on magnets or on bands as narrow as its holes', whose masses depend strongly on the functional and the U, and whose real carriers often hop as small polarons."}}, "run_times": {"this_property": ["r²SCAN+U+rVV10 single point with band energies, 6 runs (18 atoms, 108 k-points, spin-polarised): from 23 s (bands at 2 k-points) to 3.6 min (bands at 320 k-points) on 16 vCPUs (Intel Xeon), summing to 9.8 min.", "BoltzTraP2, band interpolation and Boltzmann transport (18 atoms, 16 bands, 372 irreducible k-points): 4 s on 4 vCPUs (AMD EPYC).", "Together these used 2.6 vCPU-hours."]}}